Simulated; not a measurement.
{"formula": "ThTiPt4Al2", "space_group": "R-3m", "property": "orbital make-up of the electronic states", "method": {"name": "r²SCAN, with Löwdin's projections of the states", "program": "our DFT code", "known_error": "In our tests on 61 crystals, our DFT code and VASP agreed within 0.05 eV on a centre and 1 point on a share nine times in ten, but another choice of orbitals often changes a share by 10 to 60% of itself, and typically moves a centre by 0.1 eV, or by 0.3 for an early metal's d and 0.7 for a metal's p."}, "notes": ["Our DFT code projects the states on free atoms' orbitals, made orthogonal by Löwdin's method, and our own script averages over energy, so counts and shares are approximate.", "A shell's centre is the mean energy of the middle 80% of its filled states, over all its element's atoms, and its marks are the means around their 10% and 90% points. Its count includes its share of the bonds, so a formally empty shell has one too.", "Energies are from the Fermi level, and states are counted down to −12 eV, or −17 for Th 6d, Ti 3d and Al 3p. A shell may have gaps between its marks, so its centre is a mean and needn't be a level. Weight in a distant band can pull a mark far out, and the centre too.", "Densities of states are of both spins, and are converged to about 5%, except beside narrow peaks and in dips. Those at the Fermi level are averaged over about 0.1 eV, so beside a steep edge they take in its tail.", "The rest of the states lies in shells that aren't named, such as most elements' outer s, or in no orbital, as between the atoms. Most metals' empty p shells aren't projected on, so their neighbours' counts and shares take in part of that weight.", "The d shell of Th is wide enough to take in part of the neighbours' states, so its weight in the filled states and at the Fermi level can be too high.", "The f shell of Th is empty in the free atom, so its count is mixed in from other states, and its weight in the filled states and at the Fermi level depends much on the projection.", "These states are calculated without spin–orbit coupling, which would split Pt 5d, Th 5f and Th 6d."], "values": {"filled_shells": {"Th 6d": {"electrons_per_atom": 2.7, "centre_eV": -2.85, "lower_mark_eV": -6.1, "upper_mark_eV": -0.6}, "Th 5f": {"electrons_per_atom": 0.5, "centre_eV": -2.25, "lower_mark_eV": -4.8, "upper_mark_eV": -0.4}, "Ti 3d": {"electrons_per_atom": 2.8, "centre_eV": -3.44, "lower_mark_eV": -6.5, "upper_mark_eV": -0.5}, "Pt 5d": {"electrons_per_atom": 8.9, "centre_eV": -4.27, "lower_mark_eV": -6.1, "upper_mark_eV": -2.5}, "Al 3p": {"electrons_per_atom": 2.3, "centre_eV": -4.09, "lower_mark_eV": -7.2, "upper_mark_eV": -0.8}}, "states_at_the_fermi_level_per_eV_per_atom": 0.34, "mean_states_per_eV_per_atom_in_ranges_from_the_fermi_level": {"−1.5 to 0 eV": 0.42, "−0.3 to 0 eV": 0.16, "0 to 0.3 eV": 0.64, "0 to 1.5 eV": 0.78}, "shares_at_the_fermi_level_percent": {"Pt 5d": 33, "Ti 3d": 19, "Al 3p": 17, "Th 6d": 14, "Th 5f": 5, "the rest": 13}, "states_at_the_fermi_level_per_eV_per_atom_of_its_element": {"Th 6d": 0.38, "Th 5f": 0.12, "Ti 3d": 0.51, "Pt 5d": 0.22, "Al 3p": 0.22}}, "structure": {"cell": {"a": 4.331, "c": 26.132}, "sites": [["Th", "3a", 0, 0, 0], ["Ti", "3b", 0, 0, 0.5], ["Pt", "6c", 0, 0, 0.1352], ["Pt", "6c", 0, 0, 0.4007], ["Al", "6c", 0, 0, 0.2382]], "relaxed_in": "r²SCAN", "starting_structure": "a calculated one from the Alexandria database"}, "ground_state": {"method": "r²SCAN", "program": "our DFT code", "energy_above_hull_meV_per_atom": 0, "magnetic_order": "none"}, "notes_on_the_results": {"notes": ["Within 1.5 eV of the Fermi level the density of states, per eV and atom and averaged over about 0.1 eV, is highest (1.20) at +1.30 eV. Within 1.5 eV of the Fermi level it is lowest (0.11) at −0.20 eV."]}, "run_times": {"this_property": ["Our DFT code, r²SCAN single point with density of states (8 atoms, 10×10×10 k-mesh, 18×18×18 k-mesh for the density of states): 37 s on 16 vCPUs (Intel Xeon)."]}}